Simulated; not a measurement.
{"formula": "ZrNiSi2", "space_group": "Immm", "property": "orbital make-up of the electronic states", "method": {"name": "r²SCAN, with Löwdin's projections of the states", "program": "our DFT code", "known_error": "In our tests on 61 crystals, our DFT code and VASP agreed within 0.05 eV on a centre and 1 point on a share nine times in ten, but another choice of orbitals often changes a share by 10 to 60% of itself, and typically moves a centre by 0.1 eV, or by 0.3 for an early metal's d and 0.7 for a metal's p."}, "notes": ["Our DFT code projects the states on free atoms' orbitals, made orthogonal by Löwdin's method, and our own script averages over energy, so counts and shares are approximate.", "A shell's centre is the mean energy of the middle 80% of its filled states, over all its element's atoms, and its marks are the means around their 10% and 90% points. Its count includes its share of the bonds, so a formally empty shell has one too.", "Energies are from the Fermi level, and states are counted down to −12 eV, or −17 for Zr 4d and Si 3p. A shell may have gaps between its marks, so its centre is a mean and needn't be a level. Weight in a distant band can pull a mark far out, and the centre too.", "Densities of states are of both spins, and are converged to about 5%, except beside narrow peaks and in dips. Those at the Fermi level are averaged over about 0.1 eV, so beside a steep edge they take in its tail.", "The rest of the states lies in shells that aren't named, such as most elements' outer s, or in no orbital, as between the atoms. Most metals' empty p shells aren't projected on, so their neighbours' counts and shares take in part of that weight."], "values": {"filled_shells": {"Zr 4d": {"electrons_per_atom": 3.3, "centre_eV": -3.06, "lower_mark_eV": -7.8, "upper_mark_eV": -0.6}, "Ni 3d": {"electrons_per_atom": 8.9, "centre_eV": -3.29, "lower_mark_eV": -4.9, "upper_mark_eV": -1.8}, "Si 3p": {"electrons_per_atom": 2.9, "centre_eV": -4.43, "lower_mark_eV": -8.5, "upper_mark_eV": -1.7}}, "states_at_the_fermi_level_per_eV_per_atom": 0.28, "mean_states_per_eV_per_atom_in_ranges_from_the_fermi_level": {"−1.5 to 0 eV": 0.32, "−0.3 to 0 eV": 0.26, "0 to 0.3 eV": 0.33, "0 to 1.5 eV": 0.43}, "shares_at_the_fermi_level_percent": {"Zr 4d": 52, "Ni 3d": 20, "Si 3p": 19, "the rest": 9}, "states_at_the_fermi_level_per_eV_per_atom_of_its_element": {"Zr 4d": 0.58, "Ni 3d": 0.23, "Si 3p": 0.11}}, "structure": {"cell": {"a": 3.867, "b": 7.965, "c": 15.253}, "sites": [["Zr", "4g", 0, 0.2498, 0], ["Zr", "4i", 0, 0, 0.2], ["Ni", "8l", 0, 0.2494, 0.3527], ["Si", "4i", 0, 0, 0.4218], ["Si", "4j", 0.5, 0, 0.0745], ["Si", "8l", 0, 0.3395, 0.2004]], "relaxed_in": "r²SCAN", "starting_structure": "a calculated one from the Alexandria database"}, "ground_state": {"method": "r²SCAN", "program": "our DFT code", "energy_above_hull_meV_per_atom": 43, "magnetic_order": "none"}, "notes_on_the_results": {"notes": ["Within 1.5 eV of the Fermi level the density of states, per eV and atom and averaged over about 0.1 eV, is highest (0.58) at +1.25 eV. Within 1.5 eV of the Fermi level it is lowest (0.25) at −0.10 eV.", "The remaining notes are on the crystal's structure and ground state.", "Another structure of this formula, one from Alexandria in space group Cmcm, lies 34 meV per atom below the crystal."]}, "run_times": {"this_property": ["Our DFT code, r²SCAN single point with density of states (16 atoms, 10×10×10 k-mesh, 18×18×18 k-mesh for the density of states): 2.6 min on 16 vCPUs (Intel Xeon)."]}}